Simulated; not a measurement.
{"formula": "Cs2HfI6", "space_group": "Fm-3m", "property": "lattice thermal conductivity", "of": {"temperature_K": 600}, "method": {"name": "the phonons' Boltzmann equation with three-phonon, four-phonon and isotope scattering, and wave-like tunnelling between branches, on forces from r²SCAN+rVV10", "program": "The DFT code, phono3py 4.13 and FourPhonon 1.3, with our own scripts for the force constants", "known_error": "In our tests near 300 K, some in PBEsol, crystals that were too anharmonic for this method or had imaginary modes came out at 0.3 to 4 times the measured value."}, "notes": ["Wavevectors q are in the reciprocal axes of the conventional cell.", "The values leave out spin–orbit coupling.", "The remaining notes are on the crystal's structure and ground state.", "The gap of a halide in r²SCAN+rVV10 is typically 25 to 35% too narrow, by our tests.", "With spin–orbit coupling a gap in r²SCAN+rVV10 is usually too narrow, so it needn't be nearer the real one than the gap without."], "caution": "Some of these results are doubtful; see the notes after them.", "values": {"conductivity_W_per_m_K": null}, "structure": {"cell": {"a": 11.579}, "sites": [["Cs", "8c", 0.25, 0.25, 0.25], ["Hf", "4a", 0, 0, 0], ["I", "24e", 0.2456, 0, 0]], "relaxed_in": "r²SCAN+rVV10", "starting_structure": "a measured one from the Crystallography Open Database"}, "ground_state": {"method": "r²SCAN+rVV10", "program": "dft", "energy_above_hull_meV_per_atom": 0, "magnetic_order": "none"}, "notes_on_the_results": {"notes": ["The conductivity isn't settled, since in displacements as large as thermal motion's at 600 K the cubic forces are 32.5% of the harmonic ones, and we trust force constants of the lattice at rest only up to 30%. The fitted force constants give no imaginary phonon.", "Its phonons' widths are on average 27.0% of their frequencies, counting none as over 100%, where we trust this perturbation theory only up to 8%. Without four-phonon scattering, whose calculated rates are unsure once they are so high, the mean width would be 13.0%. The solution itself came to 0.16 W/(m K), as a mean over directions. That and the figures below may be far off, and count as no values. In our tests, crystals that were too anharmonic mostly came out at 0.4 to 0.9 times their measured conductivities, but CuI at 4 times. The force constants were fitted to the forces in 56 randomly displaced supercells, with Born charges found by perturbation theory with r²SCAN.", "The heat capacity is 0.96 MJ/(m³ K). In displacements as large as classical thermal motion's, the cubic forces are 33% of the harmonic ones. The strongest bonds set that figure, which says little of a loosely held atom. Over all the modes, most of which carry little heat, the phonons' widths are on average 27.0% of their frequencies, and would be 13.0% without four-phonon scattering. Four-phonon collisions make 35% of the scattering of those that carry the heat.", "Half of the heat is carried by phonons below 20 cm⁻¹, and nine tenths below 121, in a spectrum that reaches 174 and whose widest gap runs from 85 to 111. Half is carried by free paths of over 1.8 nm, in modes that hold 1.8% of the heat capacity. Half is carried by phonons that are faster than 1.1 km/s, and half by those that live longer than 1.3 ps. These medians follow whichever modes still carry the heat, so more scattering can raise them.", "By frequency, in steps of 20 cm⁻¹ from zero, the shares of the heat are 49, 32, 4, 2, 1, 2, 1 and 5%, with 5% above 160. By branch, counted from the lowest at each wavevector, the first 6 carry 22, 24, 19, 5, 3 and 9%, and the other 21 together 19%.", "These are the 8 modes with the largest shares of the heat on this mesh of 1,331 wavevectors, each with its number of equivalent wavevectors, its frequency, speed and lifetime, and their joint share: branch 3 at q = (1/11, 1/11, 1/11), ×8, 10 cm⁻¹, 2.3 km/s, 7.4 ps, 5.7%; branch 3 at q = (2/11, 0, 0), ×6, 10 cm⁻¹, 1.9 km/s, 10 ps, 4.2%; branch 1 at q = (1/11, 1/11, 1/11), ×8, 5 cm⁻¹, 1.1 km/s, 17 ps, 3.0%; branch 2 at q = (1/11, 1/11, 1/11), ×8, 5 cm⁻¹, 1.1 km/s, 17 ps, 3.0%; branch 1 at q = (3/11, 1/11, 1/11), ×24, 10 cm⁻¹, 1.3 km/s, 4.9 ps, 2.7%; branch 2 at q = (3/11, 1/11, 1/11), ×24, 11 cm⁻¹, 1.2 km/s, 4.0 ps, 2.0%; branch 2 at q = (2/11, 0, 0), ×6, 7 cm⁻¹, 1.4 km/s, 10.0 ps, 1.9%; branch 1 at q = (2/11, 0, 0), ×6, 7 cm⁻¹, 1.4 km/s, 10.0 ps, 1.9%. The modes nearest Γ also stand for the longer waves that the mesh misses, so their shares, and those of the lowest frequencies, depend on the mesh. The four-phonon rates are sampled at random, so the lifetime and share of a mode that is scattered mostly that way can be far off.", "It would be 38% higher without four-phonon scattering, the same with one isotope of each element, and 1% lower by relaxation times, which treat every collision as resisting the flow. Tunnelling between modes gives 52% of it, or 0.08 W/(m K), which is left out of the shares of the heat above. Our own correction for the longest sound waves, which phono3py's mesh samples poorly, gives 5% of the conductivity. In grains of 100 nm, whose walls scatter every phonon, it is 0.16 W/(m K), or 100% as much. That includes 0.08 W/(m K) of tunnelling, which was calculated again with the walls' scattering added to the modes' widths. Of the heat in those grains, tunnelling aside, half is carried below 21 cm⁻¹ and nine tenths below 143, and the lowest three branches carry 63%. Tunnelling isn't calculated again for the mean values without four-phonon scattering and with one isotope of each element, but is held at 0.08 W/(m K).", "By the fitted force constants, the lowest optical mode at Γ is 17 cm⁻¹, with 100% of its kinetic energy on I; and the lowest mode of the waves that double the cell, at L, is 19 cm⁻¹, moving the atoms mostly across the wavevector, with 65% of its kinetic energy on I, 20% on Hf and 15% on Cs. Under 40 cm⁻¹ the fit can be off by tens of cm⁻¹, and can hide a weak instability. A mode can be low because its atoms are heavy, so these shares needn't show which atom is held most loosely.", "At 600 K its phonons are strongly damped. Heat then also shifts their frequencies, which is left out, and can change the value by a third or more.", "A separate calculation of its harmonic spectrum, by frozen waves, found no imaginary mode at its own wavevectors."]}, "run_times": {"this_property": ["Drawing of randomly displaced supercells: 1 s on 4 vCPUs (AMD EPYC).", "r²SCAN+rVV10 single point, 40 runs: from 11 s (45 atoms, 2 k-points) to 26 s (45 atoms, 2×2×2 k-mesh) on 16 vCPUs, summing to 9.5 min.", "r²SCAN+rVV10 single point, 20 runs: from 19 s (27 atoms, 4 k-points) to 29 s (36 atoms, 2 k-points) on 4 vCPUs (AMD EPYC), summing to 8.2 min.", "r²SCAN DFPT permittivity and Born charges with their ground state (9 atoms, 4×4×4 k-mesh, further k-points of its own for the field's response): 12 s on 16 vCPUs (AMD EPYC).", "phono3py and FourPhonon, phonon Boltzmann transport with three-phonon scattering and randomly sampled four-phonon processes, after a fit of force constants to given forces (9 atoms, 1,331 three-phonon q-points): 68 s on 16 vCPUs (Intel Xeon).", "Together these used 3.4 vCPU-hours."]}}